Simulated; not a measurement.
{"formula": "InCrF3", "space_group": "C2/m", "property": "altermagnetism and spin splitting", "method": {"name": "r²SCAN+U+rVV10 (U = 1 eV on Cr)", "program": "dft", "known_error": "Its classing of a given order agreed with a second analysis for all 137 antiferromagnets in our tests, so it is as sure as the calculated order and structure."}, "notes": ["These values belong to the calculated collinear order, which may well not be the real one, and another order would have others.", "The remaining notes are on the crystal's structure and ground state.", "In our tests on five chlorides and bromides, the gap in r²SCAN with a U was up to 1.5 eV too narrow. We have tested no fluoride, whose gap may be several eV too narrow.", "r²SCAN+U+rVV10 can choose the wrong magnetic order, or give one to a crystal that really has none."], "caution": "The crystal's structure or ground state is in some doubt; see the notes after the results.", "values": {"is_altermagnet": false, "largest_spin_moment_within_a_sphere_μB": 3.17}, "structure": {"cell": {"a": 15.619, "b": 3.161, "c": 7.509, "beta": 124.18}, "sites": [["In", "4i", 0.1348, 0, 0.3448], ["Cr", "4i", 0.3761, 0, 0.1806], ["F", "4i", 0.0578, 0, 0.8713], ["F", "4i", 0.2041, 0, 0.8146], ["F", "4i", 0.4264, 0, 0.5341]], "relaxed_in": "r²SCAN+U+rVV10 (U = 1 eV on Cr)", "starting_structure": "a calculated one from the Alexandria database"}, "ground_state": {"method": "r²SCAN+U+rVV10", "program": "dft", "energy_above_hull_meV_per_atom": 174, "magnetic_order": "antiferromagnetic"}, "notes_on_the_results": {"notes": ["In the calculated order, spins are parallel out to 3.66 Å, and opposed in all of the Cr–Cr pairs at 4.14 Å and in all at 5.21 Å. The real crystal's pattern can be another.", "It isn't an altermagnet, since a translation takes one spin's atoms to the other's, which makes the two spins' bands the same at every k-point. None of the orders that were searched is one.", "The remaining notes are on the crystal's structure and ground state.", "The crystal's relaxation moved far from the starting structure."]}}